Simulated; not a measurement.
{"formula": "Ca2AlVO6", "space_group": "C2/m", "property": "electronic permittivity and Born charges", "method": {"name": "HSE06 perturbation theory, with the ions held, on the structure from r²SCAN", "program": "dft", "known_error": "In our tests of HSE06 on 19 crystals without moments, the electronic permittivity was typically 2% from the measured one, and at worst 35% too low."}, "notes": ["The indices and the reflectance, at normal incidence, hold well below the gap and above the vibrations, and the polarisability is by Clausius and Mossotti's relation. A single permittivity is a mean over directions, and the single index and the reflectance follow from the mean electronic permittivity. The principal indices are listed lowest first, and the birefringence is their spread.", "Tensors have x along a and y in the plane of a and b, and a Born tensor is that of the atom at its site's listed position, with a row for each direction of the field. An element's sites are numbered in the structure's order.", "The structure's stability wasn't tested in HSE06.", "The remaining notes are on the crystal's structure and ground state.", "The gap in r²SCAN is typically 20 to 30% too narrow, by our tests."], "structure": {"cell": {"a": 9.081, "b": 5.256, "c": 5.283, "beta": 125.52}, "sites": [["Ca", "4i", 0.2503, 0, 0.7447], ["Al", "2a", 0, 0, 0], ["V", "2d", 0, 0.5, 0.5], ["O", "4i", 0.2517, 0, 0.1882], ["O", "8j", 0.0335, 0.2509, 0.2851]], "relaxed_in": "r²SCAN", "starting_structure": "a calculated one from the Alexandria database"}, "values": {"electronic_permittivity": 4.98, "refractive_index": 2.23, "principal_refractive_indices": [2.227, 2.229, 2.236], "birefringence": 0.009, "reflectance_below_the_gap": 0.145, "electronic_polarisability_Å3_per_formula_unit": 14.0, "electronic_permittivity_tensor": [[5.0, 0, 0], [0, 4.97, 0], [0, 0, 4.96]], "born_charges_e": [{"site": "Ca", "mean": 2.48, "tensor": [[2.48, 0, 0.07], [0, 2.47, 0], [-0.18, 0, 2.49]]}, {"site": "Al", "mean": 4.45, "tensor": [[4.43, 0, -0.51], [0, 4.45, 0], [0.52, 0, 4.46]]}, {"site": "V", "mean": 6.95, "tensor": [[7.04, 0, 0.21], [0, 6.92, 0], [-0.25, 0, 6.89]]}, {"site": "O1", "mean": -2.73, "tensor": [[-3.09, 0, -1.23], [0, -1.86, 0], [-1.16, 0, -3.23]]}, {"site": "O2", "mean": -2.72, "tensor": [[-2.56, 0.81, 0.66], [0.96, -3.15, -0.8], [0.61, -0.82, -2.47]]}]}, "ground_state": {"method": "r²SCAN", "program": "dft", "energy_above_hull_meV_per_atom": 49, "magnetic_order": "none"}, "run_times": {"this_property": ["HSE06 single point (10 atoms, 48 k-points): 9 s on 16 vCPUs (Intel Xeon).", "HSE06 DFPT permittivity and Born charges with their ground state (10 atoms, 48 k-points, 1,680-point k-mesh for the field's response in a reduced basis, 3,456-point k-mesh for the sum of the electric susceptibility, 3×3×3 k-mesh for the exact exchange in that response): 61 min on 32 vCPUs (Intel Xeon).", "Together these used 33 vCPU-hours."]}}